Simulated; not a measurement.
{"formula": "Pd5Ag", "space_group": "Cmmm", "property": "relaxed structure and formation energy", "method": {"name": "r²SCAN", "program": "dft", "known_error": "On alloys and other crystals with few anions or none in our tests, it missed measured formation enthalpies by 0.05 eV per atom and volumes by 1.5% on average. Its competing phases and elements may have used any of our builds. Put on one zero, their energies agreed within 0.13 meV per atom in nine of ten, but about one magnetic run in fifty ended in another state."}, "notes": ["A learned potential took the relaxation's first steps, and DFT finished it. No distortion of lower symmetry was looked for, except any that an order of spins or orbitals brings, so the crystal may be unstable against one.", "The hull is built from a list of measured and predicted phases of these elements, in the same method. Most of those were relaxed by a learned potential and then loosely by DFT, which in a few left the potential's cell as it was.", "In our tests the cohesive energies of 22 transition metals missed by 0.4 eV per atom on average, and a compound carries its elements' errors in proportion.", "The states at the Fermi level are averaged over about 0.1 eV.", "A label such as Pd1 counts that element's sites, in the structure's order.", "The formation energy is relative to fcc Pd (ferromagnetic in r²SCAN, unlike the real metal; the moments lower that metal by about 10 meV per Pd atom) and fcc Ag."], "caution": "Some of these results are doubtful; see the notes after them.", "structure": {"cell": {"a": 3.937, "b": 11.882, "c": 3.923}, "sites": [["Pd", "2a", 0, 0, 0], ["Pd", "4i", 0, 0.3315, 0], ["Pd", "4j", 0, 0.167, 0.5], ["Ag", "2c", 0.5, 0, 0.5]], "relaxed_in": "r²SCAN", "before_relaxation": {"source": "a calculated one from the Alexandria database", "space_group": "Cmmm", "cell": {"a": 3.988, "b": 11.994, "c": 3.953}, "sites": [["Pd", "2a", 0, 0, 0], ["Pd", "4i", 0, 0.3312, 0], ["Pd", "4j", 0, 0.1668, 0.5], ["Ag", "2c", 0.5, 0, 0.5]]}}, "values": {"formation_energy_eV_per_atom": -0.014, "energy_above_hull_meV_per_atom": 11, "cohesive_energy_eV_per_atom": 3.91, "band_gap_eV": 0.0, "states_at_fermi_level_per_eV_per_atom": 1.2, "unenhanced_sommerfeld_coefficient_mJ_per_K2_per_mol_of_atoms": 2.83, "density_g_per_cm3": 11.58, "volume_Å3_per_atom": 15.29, "magnetic_order": "ferromagnetic", "kind_of_order_is_decided_in_this_method": false, "net_moment_μB_per_formula_unit": 0.97, "dimensions_of_bonding": 3, "is_polar": false, "nearest_neighbours_Å": {"Pd–Pd": 2.76, "Pd–Ag": 2.78}, "neighbours": {"Pd1": "4 Ag at 2.78 Å and 8 Pd (4 at 2.79 and 4 at 2.81 Å) [cuboctahedron]", "Pd2": "10 Pd at 2.76 to 2.81 Å and 2 Ag at 2.80 Å [cuboctahedron]", "Pd3": "10 Pd (2 at 2.77, 4 at 2.78 and 4 at 2.79 Å) and 2 Ag at 2.79 Å [cuboctahedron]", "Ag": "12 Pd (4 at 2.78, 4 at 2.79 and 4 at 2.80 Å) [cuboctahedron]"}, "shortest_distances_of_other_pairs_Å": {"Ag–Ag": 3.92}, "lowest_mixture_of_other_formulas": [{"formula": "Pd", "share_of_atoms": 0.667}, {"formula": "PdAg", "space_group": "R-3m", "share_of_atoms": 0.333, "formation_energy_eV_per_atom": -0.076, "structure_is_from": "the Materials Project"}], "energy_above_that_mixture_meV_per_atom": 11}, "notes_on_the_results": {"notes": ["Another structure of this formula, one from Alexandria in space group P4/mmm, lies 2 meV per atom below the crystal, which counts as a tie, and has nearly the same volume.", "The magnetic order is undecided, since the lowest states are too close to rank with confidence. DFT often gives a metal weak moments that the real one lacks, so this one's may not be real."]}, "run_times": {"relaxation_and_ground_state": ["The learned potential PET-MAD, first guess at the structure, which DFT may not use (6 atoms): 21 s on 4 vCPUs (AMD EPYC).", "r²SCAN single point, 10 runs (6 atoms): from 8 s (120 k-points, spin-polarised) to 28 s (972 k-points, spin-polarised) on 4 vCPUs (AMD EPYC), summing to 2.9 min.", "r²SCAN relaxation, 2 runs (6 atoms, 5 steps): 11 s (972 k-points) and 13 s (400 k-points, spin-polarised) on 16 vCPUs (AMD EPYC).", "r²SCAN single point with band energies (6 atoms, 972 k-points, bands at 375 k-points, spin-polarised): 17 s on 16 vCPUs (AMD EPYC).", "Together these used 24 vCPU-minutes."]}}